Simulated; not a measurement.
{"formula": "CuInS2", "space_group": "I-42d", "property": "the phonon spectrum, its stability, and the vibrational entropy and zero-point energy", "method": {"name": "harmonic phonons, starting from the crystal as relaxed in r²SCAN", "program": "dft", "settings": {"functional": "r2SCAN"}, "run_in": "r²SCAN", "as_run": ["Harmonic phonons with r²SCAN, by frozen waves at 4 distinct wavevectors, interpolated by phonopy from a superlattice that is at least 11 Å across. The LO–TO splitting is from Born charges and ε∞ found by perturbation theory with r²SCAN."], "by_quantity": ["standard entropy: r²SCAN, harmonic, at 298 K", "heat capacity: r²SCAN, harmonic, at constant volume, at 298 K", "highest phonon at Γ without LO–TO splitting: r²SCAN, harmonic"], "in_general": "Force constants come from frozen waves, after relaxing the crystal again if the functional is another, and the LO–TO splitting from Born charges. Anharmonicity is left out, so a structure that heat keeps stable can have imaginary modes. Soft modes depend strongly on the cell, and therefore on the functional. Nine in ten simple crystals' entropies lie within 6% of measured ones (76 tests; CRC Handbook; Robie and Hemingway, 1995). The DFT code gives the forces and Born charges. Our own scripts find the force constants and frequencies at the calculated wavevectors. phonopy interpolates between them, and the scripts sum over its modes."}, "notes": ["Harmonic phonons with r²SCAN, by frozen waves at 4 distinct wavevectors, interpolated by phonopy from a superlattice that is at least 11 Å across. The LO–TO splitting is from Born charges and ε∞ found by perturbation theory with r²SCAN.", "Dispersion: every mode's frequency in cm⁻¹ along three lines from Γ, in the reciprocal axes of the conventional cell, up to the wave that doubles the primitive cell. A point with * is interpolated. At ζ = 0 the modes have the field of a long wave along that line."], "values": {"has_no_imaginary_phonon_by_r²SCAN": true, "lowest_optical_phonon_at_Γ_(negative_if_imaginary)_by_r²SCAN_in_cm⁻¹": 72, "highest_phonon_at_Γ_without_the_LO_shift_by_r²SCAN_in_cm⁻¹": 320, "lowest_phonon_among_the_waves_that_double_the_cell_(negative_if_imaginary)_by_r²SCAN_in_cm⁻¹": 52, "most_imaginary_phonon_(negative_or_0_if_there_is_none)_by_r²SCAN_in_cm⁻¹": 0, "top_of_the_phonon_spectrum_by_r²SCAN_in_cm⁻¹": 339, "mean_phonon_frequency_by_r²SCAN_in_cm⁻¹": 190, "ratio_of_the_lowest_phonon_gap's_upper_edge_to_its_lower_(1_if_there_is_no_gap)_by_r²SCAN": 1.5, "zero-point_energy_by_r²SCAN_in_meV_per_atom": 35.3, "vibrational_entropy_at_298_K_by_r²SCAN_in_J/(K·mol_of_atoms)": 33.2, "harmonic_heat_capacity_at_298_K_by_r²SCAN_in_J/(K·mol_of_atoms)": 22.9}, "structure": {"cell": {"a": 5.521, "c": 11.132}, "sites": [["Cu", "4a", 0, 0, 0], ["In", "4b", 0, 0, 0.5], ["S", "8d", 0.2217, 0.25, 0.125]], "relaxed_in": "r²SCAN", "starting_structure": "a measured one from the Crystallography Open Database"}, "notes_on_the_results": {"notes": ["Stability: no mode is imaginary at the wavevectors that were calculated, and the interpolation finds none between them, though it can miss a weak instability to a uniform strain.", "At Γ the optical modes are at 72 (×2), 80, 87 (×2), 93, 137 (×2), 153, 230, 240 (×2), 279, 287, 292 (×2), 311 (×2), 317, 318 and 320 cm⁻¹. That is without the field of a longitudinal wave, with which the highest is 339 cm⁻¹. No mode elsewhere is higher.", "On the zone's boundary, where a wave doubles the cell, the lowest mode at each point is 52 cm⁻¹ at q = (1/2, 1/2, 0), 57 cm⁻¹ at q = (0, 0, 1) and 57 cm⁻¹ at q = (1/2, 0, 1/2). The softest has 65% of its kinetic energy on In, 19% on S and 16% on Cu. In moves furthest. Here q is in the reciprocal axes of the conventional cell.", "Branches, with each element's share of their kinetic energy: 12 from 0 to 153 cm⁻¹ (46% Cu, 42% In, 13% S); 12 from 230 to 339 cm⁻¹ (87% S). The gap between them is 77 cm⁻¹ wide, and the frequency of its upper edge is 1.50 times that of its lower edge.", "The mean frequency is 190 cm⁻¹. By element it is 109 for Cu, 123 for In and 263 for S. At 298 K the root-mean-square displacement along one axis, averaged over all directions, is 0.131 Å for Cu, 0.104 Å for In and 0.099 Å for S.", "The zero-point energy is 35.3 meV per atom, and the vibrational free energy, with it, is −19 meV per atom at 298 K, −151 at 600 K and −386 at 1000 K. At 298 K the entropy is 33.2 and the heat capacity at constant volume 22.9 J/(K·mol of atoms), which is 92% of 3R. These leave out anharmonicity and thermal expansion.", "Along (ζ, 0, 0), ζ = 0: 0 (×3), 72 (×2), 80, 87 (×2), 93, 137 (×2), 153, 230, 240, 253, 279, 287, 292, 302, 311, 317, 318, 320, 323; ζ = 1/4*: 36, 41, 62, 70, 75, 76, 84, 87, 92, 136, 138, 150, 235, 246, 251, 274, 284, 289, 304, 306, 316, 322, 324, 327; ζ = 1/2*: 55, 64, 64, 65, 79, 84, 87, 89, 112, 130, 134, 144, 244, 253, 254, 266, 280, 289, 300, 300, 319, 323, 328, 329; ζ = 3/4*: 59, 64, 65, 68, 72, 77, 79, 83, 119, 122, 138, 144, 247, 251, 260, 262, 283, 295, 296, 304, 316, 319, 326, 326; ζ = 1: 57 (×2), 67 (×4), 78 (×2), 115 (×2), 145 (×2), 248 (×2), 261 (×2), 293 (×2), 306 (×2), 307 (×2), 327 (×2).", "Along (ζ, ζ, 0), ζ = 0: as above; ζ = 1/8*: 23, 30, 48, 73, 75, 76, 84, 87, 92, 137, 137, 151, 233, 242, 253, 276, 285, 291, 305, 306, 312, 320, 323, 328; ζ = 1/4*: 40, 57, 63, 70, 73, 83, 84, 87, 88, 138, 138, 147, 239, 244, 252, 270, 282, 290, 302, 304, 312, 322, 326, 328; ζ = 3/8*: 50, 55, 61, 67, 69, 69, 79, 89, 114, 138, 140, 142, 242, 245, 253, 262, 286, 288, 299, 302, 317, 320, 323, 325; ζ = 1/2: 52 (×2), 57 (×2), 63 (×2), 86 (×2), 130 (×2), 141 (×2), 244 (×2), 256 (×2), 288 (×2), 301 (×2), 317 (×2), 322 (×2).", "Along (0, 0, ζ), ζ = 0: 0 (×3), 72 (×2), 81, 87 (×2), 93, 137 (×2), 153, 240 (×2), 252, 279, 287, 292 (×2), 311 (×2), 317, 320, 339; ζ = 1/4*: 18 (×2), 34, 72 (×2), 80, 84 (×2), 92, 138 (×2), 151, 241 (×2), 252, 278, 289, 292 (×2), 310 (×2), 314, 323, 338; ζ = 1/2*: 36 (×2), 66, 70 (×2), 78, 79 (×2), 87, 141 (×2), 144, 244 (×2), 253, 274, 292 (×2), 295, 309 (×2), 311, 325, 334; ζ = 3/4*: 50 (×2), 68 (×2), 73 (×2), 77, 82, 93, 132, 144 (×2), 247 (×2), 256, 268, 292 (×2), 302, 307 (×2), 309, 325, 330; ζ = 1: 57 (×2), 67 (×4), 78 (×2), 115 (×2), 145 (×2), 248 (×2), 261 (×2), 293 (×2), 306 (×2), 307 (×2), 327 (×2)."]}, "run_times": {"this_calculation": ["r²SCAN single point (8 atoms, 8×8×8 k-mesh): 31 s on 4 vCPUs (AMD EPYC).", "r²SCAN single point, 31 runs: from 15 s (8 atoms, 8×8×8 k-mesh) to 93 s (16 atoms, 256 k-points) on 16 vCPUs, summing to 22 min.", "r²SCAN DFPT permittivity and Born charges with their ground state (8 atoms, 245 k-points, 7,488-point k-mesh for the field's response in a reduced basis): 29 min on 32 vCPUs (AMD EPYC).", "phonopy, phonon spectrum and thermal properties from given force constants (8 atoms): 2 s on 4 vCPUs (Intel Xeon).", "phonopy, phonon dispersion from given force constants (8 atoms): 1 s on 4 vCPUs (Intel Xeon).", "Together these used 21 vCPU-hours."]}}